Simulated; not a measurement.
{"material": "amorphous Zr₅₆La₃₄Y₁₀ oxide", "family": "amorphous high-κ oxides", "design": {"base": "Zr", "second": "Y", "second_percent": 10, "third": "La", "third_percent": 34, "fourth": null, "fourth_percent": 0, "nitrogen": 0}, "nominal_atomic_percent": {"La": 12.23, "O": 64.03, "Y": 3.6, "Zr": 20.14}, "method": "One cell of this glass, which learned potentials quenched from the melt and DFT then relaxed. One cell's values scatter about the glass's. Springs kept the hot anions from pairing. So fast a quench leaves more disorder than a real glass has, and the composition may really crystallise or unmix. VASP then calculated the cells in r²SCAN+rVV10 at one k-point, without spin. A cell counts as relaxed if no force is over 0.15 eV/Å. A learned potential proposes how the ions follow a strain or a field, and directions in which it slides are pinned. That can leave one cell's modulus a fifth too high. The moduli are Voigt's averages, an upper bound. Neighbours are counted within 1.32 times the cation's usual distance to its three nearest anions, and their means are over the cations. The mean bond length averages each kind of bond's median. The formation energy is from the elements' crystals and molecules, whose runs had their own cutoff and k-meshes, with no correction. The electrons' responses are plain r²SCAN's. The spectrum is of independent electrons on a finer mesh, with the empty bands raised by HSE06's shift. Tauc's line is fitted where α is 30,000 to 200,000 per cm, and no gap is given where it ends well below the cells' lowest transitions. The index is at 633 nm, from ε∞ in a finite field, with that spectrum's dispersion.", "check_against_measurements": {"summary": "Against measurements on dense films and bulk glasses of oxides and oxynitrides, this method's mean error, and its root-mean-square error in a change, were: density 1% low and 5% (45 cases); Young's modulus 18% low and 21% (29 cases); index 1% high and 3% (34 cases); dielectric constant κ 3% low and 37% (76 cases); Tauc gap 13% low and 23% (31 cases, and 1 with no value). Over amorphous materials of all sorts, they were 1% high and 2% for 50 bond lengths, and 1% high and 13% for 53 coordination numbers. No formation energy or thermal conductivity was compared.", "properties": {"density": {"bar": "met", "least_change_taken_as_resolved": "12%"}, "Young's modulus": {"bar": "missed, with an error in a change of 21% (23% among films), against a bar of 11% and 64% for predicting no change", "least_change_taken_as_resolved": "26%"}, "refractive index": {"bar": "missed, with an error in a change of 4.1% among films, against a bar of 3.5% and 19% for predicting no change", "least_change_taken_as_resolved": "7%"}, "dielectric constant κ": {"bar": "missed, with an error in a change of 37% (45% among films), against a bar of 15% and 90% for predicting no change", "least_change_taken_as_resolved": "57%"}, "Tauc gap": {"bar": "missed, with an error in a change of 23%, against a bar of 9% and 39% for predicting no change", "least_change_taken_as_resolved": "26%"}, "mean bond length": {"bar": "missed, with an error in a change of 2.7% among films, against a bar of 2% and 22% for predicting no change", "least_change_taken_as_resolved": "4%"}, "mean coordination number": {"bar": "missed, with an error in a change of 13% (15% among films), against a bar of 10% and 69% for predicting no change", "least_change_taken_as_resolved": "17%"}}}, "known_limit": "In the comparison with measurements, five of nine films with much La or Zr had a calculated κ of 1.6 to 1.8 times the measured one, though two of LaLuO₃ had a third too little. So a rise in κ that comes from adding either may not be real.", "atoms_in_the_cell": {"La": 12, "O": 64, "Y": 4, "Zr": 20}, "density_g_per_cm3": 5.619, "youngs_modulus_gpa": 118.323, "mean_coordination": 6.639, "mean_bond_length_angstrom": 2.279, "formation_energy_ev_per_atom": -3.735, "static_dielectric_constant": 21.739, "refractive_index": 2.094, "tauc_gap_ev": 5.205, "bulk_modulus_gpa": 101.387, "shear_modulus_gpa": 45.318, "electronic_dielectric_constant": 4.249, "hse06_gap_between_levels_at_gamma_ev": 5.098, "failures": [], "structure_from_the_learned_potential": {"cubic_cell_side_angstrom": 11.301, "positions_angstrom": {"La": [[1.253, 6.729, 2.327], [10.176, 7.562, 6.135], [9.717, 7.549, 0.158], [1.292, 10.336, 8.193], [0.414, 0.016, 0.51], [3.972, 5.177, 4.566], [2.278, 2.478, 8.631], [0.052, 3.971, 0.1], [6.522, 7.305, 9.833], [6.907, 10.508, 0.576], [10.59, 0.762, 5.55], [3.534, 5.202, 10.984]], "O": [[8.228, 0.97, 5.392], [5.502, 4.012, 3.288], [3.016, 7.337, 0.858], [3.295, 2.461, 3.778], [2.029, 10.558, 10.47], [8.118, 6.937, 5.035], [0.578, 2.608, 4.939], [10.717, 8.116, 8.97], [7.54, 0.613, 2.728], [5.101, 9.03, 11.25], [3.47, 0.559, 7.576], [8.313, 8.252, 7.466], [4.81, 1.122, 1.239], [8.689, 8.848, 1.904], [5.949, 2.833, 6.344], [7.259, 1.709, 0.554], [8.102, 6.232, 2.384], [10.202, 0.23, 2.524], [8.12, 9.141, 10.293], [1.632, 4.571, 9.514], [5.535, 6.527, 0.687], [3.568, 9.466, 8.819], [8.717, 9.631, 4.338], [5.658, 6.759, 3.246], [5.76, 0.397, 9.705], [1.975, 4.352, 1.51], [5.68, 8.632, 7.836], [5.386, 0.905, 3.877], [7.916, 3.501, 2.46], [6.019, 0.096, 6.498], [0.076, 8.928, 1.406], [2.212, 8.938, 6.458], [2.281, 7.516, 9.58], [7.132, 5.718, 7.723], [0.208, 8.067, 4.102], [8.406, 5.939, 10.193], [0.314, 1.304, 7.663], [4.627, 6.09, 9.139], [3.23, 10.945, 4.522], [3.273, 3.611, 6.609], [1.608, 6.298, 7.102], [10.573, 3.122, 2.431], [3.133, 7.726, 3.616], [4.911, 6.303, 6.329], [4.288, 3.243, 9.59], [0.256, 6.267, 10.968], [10.309, 5.273, 4.888], [10.403, 5.492, 7.761], [10.684, 10.83, 9.609], [1.752, 1.291, 2.024], [0.53, 10.574, 4.282], [6.345, 8.954, 5.062], [3.226, 9.871, 1.797], [9.755, 1.291, 0.053], [8.484, 0.379, 8.397], [9.187, 2.797, 7.39], [9.693, 3.462, 9.875], [5.625, 3.766, 0.657], [0.693, 1.96, 10.236], [10.514, 9.94, 6.916], [10.536, 5.736, 1.882], [6.096, 9.414, 2.542], [1.727, 4.957, 4.14], [6.956, 3.147, 8.908]], "Y": [[0.67, 4.524, 6.064], [3.49, 7.487, 7.673], [4.165, 1.597, 5.678], [5.244, 4.407, 7.76]], "Zr": [[5.922, 2.346, 10.437], [8.73, 4.676, 8.588], [7.497, 8.042, 3.413], [9.073, 1.736, 1.812], [10.161, 1.576, 9.165], [1.496, 3.051, 3.164], [2.08, 9.29, 4.574], [9.27, 9.71, 8.589], [0.657, 6.432, 8.984], [4.543, 8.106, 2.064], [6.703, 7.461, 6.445], [6.411, 5.229, 1.951], [3.456, 0.416, 2.626], [9.48, 4.814, 3.184], [6.928, 10.91, 4.571], [7.479, 1.76, 7.114], [6.084, 2.188, 2.388], [3.114, 8.983, 10.807], [5.032, 10.653, 8.16], [10.387, 9.58, 3.074]]}}, "structure_relaxed_by_dft": {"cubic_cell_side_angstrom": 11.291, "positions_angstrom": {"La": [[1.252, 6.726, 2.306], [10.207, 7.522, 6.151], [9.688, 7.52, 0.183], [1.279, 10.262, 8.198], [0.422, 0.006, 0.512], [3.982, 5.183, 4.534], [2.282, 2.411, 8.684], [0.038, 3.975, 0.109], [6.493, 7.294, 9.806], [6.933, 10.499, 0.572], [10.564, 0.753, 5.577], [3.541, 5.148, 11.015]], "O": [[8.207, 1.001, 5.37], [5.529, 4.025, 3.288], [3.015, 7.332, 0.816], [3.309, 2.477, 3.755], [2.07, 10.637, 10.432], [8.131, 6.921, 5.019], [0.589, 2.575, 4.927], [10.664, 8.079, 8.937], [7.538, 0.623, 2.72], [5.115, 9.021, 11.247], [3.46, 0.54, 7.563], [8.301, 8.22, 7.453], [4.82, 1.14, 1.194], [8.677, 8.857, 1.893], [5.906, 2.842, 6.346], [7.275, 1.725, 0.554], [8.121, 6.245, 2.38], [10.211, 0.242, 2.548], [8.098, 9.112, 10.278], [1.622, 4.558, 9.505], [5.522, 6.518, 0.678], [3.61, 9.449, 8.834], [8.711, 9.64, 4.323], [5.674, 6.757, 3.23], [5.767, 0.391, 9.682], [1.98, 4.371, 1.51], [5.67, 8.618, 7.79], [5.376, 0.917, 3.85], [7.924, 3.511, 2.456], [6.01, 0.113, 6.47], [0.082, 8.942, 1.409], [2.255, 8.948, 6.432], [2.166, 7.65, 9.515], [7.091, 5.707, 7.75], [0.22, 8.072, 4.104], [8.367, 5.918, 10.21], [0.309, 1.29, 7.683], [4.554, 6.098, 9.143], [3.247, 10.941, 4.49], [3.185, 3.588, 6.641], [1.576, 6.314, 7.087], [10.57, 3.133, 2.43], [3.153, 7.716, 3.58], [4.891, 6.272, 6.325], [4.28, 3.232, 9.601], [0.28, 6.281, 10.98], [10.345, 5.258, 4.904], [10.381, 5.462, 7.779], [10.664, 10.786, 9.615], [1.769, 1.307, 1.992], [0.547, 10.575, 4.296], [6.353, 8.941, 5.054], [3.228, 9.878, 1.757], [9.735, 1.237, 0.062], [8.475, 0.362, 8.367], [9.165, 2.796, 7.387], [9.652, 3.432, 9.897], [5.62, 3.76, 0.67], [0.664, 1.964, 10.256], [10.51, 9.912, 6.906], [10.526, 5.738, 1.882], [6.091, 9.424, 2.544], [1.741, 4.942, 4.14], [6.932, 3.132, 8.901]], "Y": [[0.732, 4.48, 6.086], [3.473, 7.485, 7.666], [4.132, 1.601, 5.664], [5.196, 4.4, 7.771]], "Zr": [[5.909, 2.318, 10.447], [8.696, 4.654, 8.603], [7.499, 8.048, 3.41], [9.068, 1.733, 1.819], [10.14, 1.552, 9.176], [1.491, 3.044, 3.156], [2.103, 9.284, 4.548], [9.249, 9.674, 8.58], [0.642, 6.415, 8.989], [4.559, 8.098, 2.025], [6.705, 7.434, 6.428], [6.435, 5.233, 1.941], [3.475, 0.435, 2.596], [9.474, 4.821, 3.209], [6.908, 10.907, 4.548], [7.455, 1.764, 7.106], [6.085, 2.212, 2.376], [3.114, 9.02, 10.802], [5.035, 10.643, 8.132], [10.39, 9.584, 3.09]]}}, "run_times": ["melt and quench on the learned potential PET-MAD-S 1.6 (with VASP's single points, to correct its pressure), 6 runs (100 to 103 atoms): 6,894 to 12,131 s each on 4 vCPUs (AMD EPYC, Intel Xeon).", "r²SCAN+rVV10 relaxation in VASP, 6 runs (100 to 103 atoms): 515 to 2,996 s each on 16 vCPUs (AMD EPYC, Intel Xeon).", "r²SCAN response to a field in VASP, 4 runs (100 to 103 atoms): 3,515 to 6,155 s each on 16 vCPUs (AMD EPYC).", "r²SCAN+rVV10 force constants in VASP, 4 runs (100 to 103 atoms): 738 to 1,758 s each on 16 vCPUs (AMD EPYC, Intel Xeon).", "r²SCAN+rVV10 elastic constants in VASP, 6 runs (100 to 103 atoms): 1,311 to 3,487 s each on 16 vCPUs (AMD EPYC).", "HSE06 levels in VASP, 4 runs (100 to 103 atoms): 334 to 609 s each on 16 vCPUs (AMD EPYC).", "r²SCAN optical spectrum in VASP, 4 runs (100 to 103 atoms): 817 to 1,560 s each on 16 vCPUs (AMD EPYC, Intel Xeon)."]}